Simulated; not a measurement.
{"material": "β-Al₀.₇₅In₀.₂₅GaO₃/β-In₀.₂₅Ga₁.₇₅O₃ on β-Al₀.₇₅In₀.₂₅GaO₃(−201)", "family": "junctions of β-Ga₂O₃'s alloys", "design": {"substrate": "beta-Al0.75In0.25GaO3", "face": "-201", "first": "beta-Al0.75In0.25GaO3", "second": "beta-In0.25Ga1.75O3"}, "junction": "β-Al₀.₇₅In₀.₂₅GaO₃/β-In₀.₂₅Ga₁.₇₅O₃ on β-Al₀.₇₅In₀.₂₅GaO₃(−201)", "structure": "β-gallia", "substrate": "β-Al₀.₇₅In₀.₂₅GaO₃", "face": "(−201)", "method": {"program": "dft", "version": "0.2.0 for most permittivities and relaxations of superlattices", "settings": "PAW at 520 eV. Each layer is relaxed in r²SCAN as a strained bulk crystal. Its band edges are those of a dielectric-dependent hybrid, which is PBE0 with its share of exact exchange set once to the inverse of the layer's electronic permittivity in r²SCAN. r²SCAN adds the shifts from a finer k-mesh and from spin–orbit coupling. The potentials at the atoms of an r²SCAN superlattice line up the two layers, whose middles are held while the interfaces relax, and the barriers are the mean of its two interfaces'."}, "check_against_measurements": {"summary": "The barrier for electrons was compared with 10 measured junctions of β-(Al,Ga)₂O₃ on β-Ga₂O₃ (Bhuiyan et al., 2020, 2021 and 2023; Wakabayashi et al., 2018), each a valence offset from photoemission plus measured gaps, with up to 52% Al, which was rounded to eighths. Its mean error was 0.07 eV in a value and 0.12 eV in a change between two junctions, but nine of the ten come from one laboratory and are uncertain by 0.15 to 0.2 eV, and four are on (100), which isn't offered here since its calculated value depends by up to 0.2 eV on where the alloy's cell is cut. The barrier for holes, on which the type of alignment rests, failed its check, and the face's effect, alloys with In or more Al, other substrates and the gaps are unchecked.", "properties": {"barrier for electrons": {"bar": "met", "least_change_taken_as_resolved": "0.2 eV"}}, "failed": {"barrier for holes": "an error in a change of 0.133 eV, against a bar of 0.06 and 0.125 for predicting no change"}}, "warnings": "An alloy is one small ordered cell, the interfaces are undoped, and the atoms don't vibrate. Whether a layer could be grown, or would relax its strain, separate or take another structure, is untested.", "definitions": "The barrier for electrons is the second layer's conduction edge less the first's, and that for holes is the first's valence edge less the second's. Of the four methods, the last is the result, and the only one that the check against measurements speaks of. The substrate only sets the lattice in the plane. Strain is positive under tension, against a lattice that in an alloy is interpolated linearly between calculated ones.", "barriers_from_the_first_layer_into_the_second_eV": {"r²SCAN": {"electrons": -0.493, "holes": 0.047}, "HSE06": {"electrons": -0.452, "holes": 0.043}, "dielectric-dependent hybrid": {"electrons": -0.54, "holes": -0.108}, "that hybrid with spin–orbit coupling": {"electrons": -0.54, "holes": -0.109}}, "calculated_alignment": "straddling (type I)", "layers": [{"material": "β-Al₀.₇₅In₀.₂₅GaO₃", "is_an_ordered_model_of_an_alloy": true, "strains_along_the_cell_vectors_in_the_plane_percent": [0.0, 0.0], "principal_strains_in_the_plane_percent": [0.0, 0.0], "strain_along_the_growth_percent": -0.06, "mean_bonds_A": {"In–O": 2.133, "Al–O": 1.951, "Ga–O in tetrahedra": 1.847}, "electronic_permittivity_r2scan": 3.5, "share_of_exact_exchange": 0.286, "orbitals_of_the_edges_r2scan": {"valence": {"O 2p": 0.982, "Ga 3d": 0.009}, "conduction": {"O 2s": 0.293, "O 2p": 0.071, "In 5s": 0.153, "Al 3s": 0.124, "Ga 4s": 0.343, "Ga 4p": 0.009}}, "gap_eV": {"r²SCAN": 3.311, "HSE06": 4.417, "dielectric-dependent hybrid": 5.515, "that hybrid with spin–orbit coupling": 5.516}, "structure_before_relaxing_A": {"symbols": ["O", "O", "O", "O", "O", "O", "O", "O", "O", "O", "O", "O", "In", "Al", "Al", "Al", "Ga", "Ga", "Ga", "Ga"], "cell": [[14.788229, 0.0, 0.0], [0.0, 3.037, 0.0], [3.419684, 0.0, 4.672244]], "positions": [[3.300435, 0.0, 1.013877], [10.694549, 1.5185, 1.013877], [13.100501, 0.0, 1.027894], [5.706387, 1.5185, 1.027894], [8.241178, 0.0, 1.238145], [15.635292, 1.5185, 1.238145], [9.966735, 0.0, 3.434099], [2.572621, 1.5185, 3.434099], [5.107411, 0.0, 3.64435], [12.501526, 1.5185, 3.64435], [14.907478, 0.0, 3.658367], [7.513363, 1.5185, 3.658367], [5.048516, 0.0, 0.028033], [12.44263, 1.5185, 0.028033], [13.159397, 0.0, 4.64421], [5.765283, 1.5185, 4.64421], [14.773866, 0.0, 1.798814], [7.379752, 1.5185, 1.798814], [3.434046, 0.0, 2.87343], [10.828161, 1.5185, 2.87343]]}, "structure_after_relaxing_A": {"symbols": ["O", "O", "O", "O", "O", "O", "O", "O", "O", "O", "O", "O", "In", "Al", "Al", "Al", "Ga", "Ga", "Ga", "Ga"], "cell": [[14.788229, 0.0, 0.0], [0.0, 3.037, 0.0], [3.470592, 0.0, 4.669305]], "positions": [[3.120113, -0.0, 1.0364], [10.77927, 1.5185, 0.949339], [13.062715, -0.0, 0.984186], [5.805544, 1.5185, 1.174814], [8.40767, 0.0, 1.210536], [15.584325, 1.5185, 1.221239], [10.200844, 0.0, 3.359418], [2.509396, 1.5185, 3.480255], [5.006859, -0.0, 3.743694], [12.660986, 1.5185, 3.703112], [14.948904, 0.0, 3.670967], [7.370764, 1.5185, 3.616046], [5.046527, -0.0, -0.012479], [12.424362, 1.5185, -0.011737], [13.307947, 0.0, 4.655181], [5.671722, 1.5185, 4.663517], [14.726013, -0.0, 1.797608], [7.513201, 1.5185, 1.759095], [3.371209, -0.0, 2.895723], [11.069838, 1.5185, 2.796134]]}}, {"material": "β-In₀.₂₅Ga₁.₇₅O₃", "is_an_ordered_model_of_an_alloy": true, "strains_along_the_cell_vectors_in_the_plane_percent": [-1.38, -1.59], "principal_strains_in_the_plane_percent": [-1.59, -1.38], "strain_along_the_growth_percent": 1.33, "mean_bonds_A": {"In–O": 2.132, "Ga–O": 1.998, "Ga–O in tetrahedra": 1.841}, "electronic_permittivity_r2scan": 3.8, "share_of_exact_exchange": 0.263, "orbitals_of_the_edges_r2scan": {"valence": {"O 2p": 0.982, "Ga 4p": 0.005, "Ga 3d": 0.007}, "conduction": {"O 2s": 0.311, "O 2p": 0.015, "In 5s": 0.106, "Ga 4s": 0.551, "Ga 4p": 0.015}}, "gap_eV": {"r²SCAN": 2.865, "HSE06": 4.008, "dielectric-dependent hybrid": 4.867, "that hybrid with spin–orbit coupling": 4.867}, "structure_before_relaxing_A": {"symbols": ["O", "O", "O", "O", "O", "O", "O", "O", "O", "O", "O", "O", "In", "Ga", "Ga", "Ga", "Ga", "Ga", "Ga", "Ga"], "cell": [[14.788229, 0.0, 0.0], [0.0, 3.037, 0.0], [3.492574, 0.0, 4.772399]], "positions": [[3.316252, 0.0, 1.035611], [10.710366, 1.5185, 1.035611], [13.116537, 0.0, 1.049928], [5.722423, 1.5185, 1.049928], [8.260494, 0.0, 1.264686], [15.654608, 1.5185, 1.264686], [10.020309, 0.0, 3.507713], [2.626195, 1.5185, 3.507713], [5.164265, 0.0, 3.722471], [12.55838, 1.5185, 3.722471], [14.964551, 0.0, 3.736789], [7.570436, 1.5185, 3.736789], [5.048953, 0.0, 0.028634], [12.443067, 1.5185, 0.028634], [13.231849, 0.0, 4.743765], [5.837735, 1.5185, 4.743765], [14.801929, 0.0, 1.837374], [7.407815, 1.5185, 1.837374], [3.478874, 0.0, 2.935026], [10.872988, 1.5185, 2.935026]]}, "structure_after_relaxing_A": {"symbols": ["O", "O", "O", "O", "O", "O", "O", "O", "O", "O", "O", "O", "In", "Ga", "Ga", "Ga", "Ga", "Ga", "Ga", "Ga"], "cell": [[14.788229, 0.0, 0.0], [0.0, 3.037, 0.0], [3.438833, 0.0, 4.792558]], "positions": [[3.168694, 0.0, 1.075333], [10.733257, 1.5185, 0.993835], [13.078337, -0.0, 1.057968], [5.769679, 1.5185, 1.235075], [8.3101, -0.0, 1.256484], [15.561563, 1.5185, 1.291691], [10.142703, -0.0, 3.424809], [2.555087, 1.5185, 3.531378], [5.011023, -0.0, 3.799339], [12.58802, 1.5185, 3.730447], [14.9369, 0.0, 3.747], [7.425285, 1.5185, 3.712326], [5.083261, -0.0, -0.000768], [12.459524, 1.5185, -0.010312], [13.214458, -0.0, 4.768143], [5.659102, 1.5185, 4.799161], [14.726005, -0.0, 1.88462], [7.46468, 1.5185, 1.860452], [3.391786, -0.0, 2.930533], [10.991154, 1.5185, 2.838058]]}}], "superlattice": {"thicknesses_A": {"β-Al₀.₇₅In₀.₂₅GaO₃": 14.0, "β-In₀.₂₅Ga₁.₇₅O₃": 14.4}, "atoms_held": [1, 4, 7, 10, 13, 16, 19, 22, 25, 28, 31, 34, 37, 40, 43, 46, 49, 52, 55, 58, 61, 64, 67, 70, 73, 76, 79, 82, 85, 88, 91, 94, 97, 100, 103, 106, 109, 112, 115, 118], "structure_before_relaxing_A": {"symbols": ["O", "O", "O", "O", "O", "O", "O", "O", "O", "O", "O", "O", "O", "O", "O", "O", "O", "O", "O", "O", "O", "O", "O", "O", "O", "O", "O", "O", "O", "O", "O", "O", "O", "O", "O", "O", "In", "In", "In", "Al", "Al", "Al", "Al", "Al", "Al", "Al", "Al", "Al", "Ga", "Ga", "Ga", "Ga", "Ga", "Ga", "Ga", "Ga", "Ga", "Ga", "Ga", "Ga", "O", "O", "O", "O", "O", "O", "O", "O", "O", "O", "O", "O", "O", "O", "O", "O", "O", "O", "O", "O", "O", "O", "O", "O", "O", "O", "O", "O", "O", "O", "O", "O", "O", "O", "O", "O", "In", "In", "In", "Ga", "Ga", "Ga", "Ga", "Ga", "Ga", "Ga", "Ga", "Ga", "Ga", "Ga", "Ga", "Ga", "Ga", "Ga", "Ga", "Ga", "Ga", "Ga", "Ga", "Ga"], "cell": [[14.788229, 0.0, 0.0], [0.0, 3.037, 0.0], [5.940046, 0.0, 28.385589]], "positions": [[3.120113, 0.0, 1.0364], [6.590705, 0.0, 5.705705], [10.061297, 0.0, 10.37501], [10.77927, 1.5185, 0.949339], [14.249862, 1.5185, 5.618644], [2.932225, 1.5185, 10.287949], [13.062715, 0.0, 0.984186], [1.745078, 0.0, 5.653491], [5.21567, 0.0, 10.322796], [5.805544, 1.5185, 1.174814], [9.276136, 1.5185, 5.844119], [12.746728, 1.5185, 10.513424], [8.40767, 0.0, 1.210536], [11.878262, 0.0, 5.879841], [15.348854, 0.0, 10.549146], [0.796096, 1.5185, 1.221239], [4.266688, 1.5185, 5.890544], [7.73728, 1.5185, 10.559849], [10.200844, 0.0, 3.359418], [13.671436, 0.0, 8.028723], [17.142028, 0.0, 12.698028], [2.509396, 1.5185, 3.480255], [5.979988, 1.5185, 8.14956], [9.45058, 1.5185, 12.818865], [5.006859, 0.0, 3.743694], [8.477451, 0.0, 8.412999], [11.948043, 0.0, 13.082304], [12.660986, 1.5185, 3.703112], [16.131578, 1.5185, 8.372417], [4.813941, 1.5185, 13.041722], [14.948904, 0.0, 3.670967], [3.631267, 0.0, 8.340272], [7.101859, 0.0, 13.009577], [7.370764, 1.5185, 3.616046], [10.841356, 1.5185, 8.285351], [14.311948, 1.5185, 12.954656], [10.986573, 0.0, 28.37311], [8.517119, 0.0, 4.656826], [11.987711, 0.0, 9.326131], [18.364408, 1.5185, 28.373852], [1.106725, 1.5185, 4.657568], [4.577317, 1.5185, 9.326873], [13.307947, 0.0, 4.655181], [1.99031, 0.0, 9.324486], [5.460902, 0.0, 13.993791], [5.671722, 1.5185, 4.663517], [9.142314, 1.5185, 9.332822], [12.612906, 1.5185, 14.002127], [14.726013, 0.0, 1.797608], [3.408376, 0.0, 6.466913], [6.878968, 0.0, 11.136218], [7.513201, 1.5185, 1.759095], [10.983793, 1.5185, 6.4284], [14.454385, 1.5185, 11.097705], [3.371209, 0.0, 2.895723], [6.841801, 0.0, 7.565028], [10.312393, 0.0, 12.234333], [11.069838, 1.5185, 2.796134], [14.54043, 1.5185, 7.465439], [3.222793, 1.5185, 12.134744], [13.58047, 0.0, 15.083248], [17.019303, 0.0, 19.875806], [5.669907, 0.0, 24.668364], [6.356804, 1.5185, 15.00175], [9.795637, 1.5185, 19.794308], [13.23447, 1.5185, 24.586866], [8.701884, 0.0, 15.065883], [12.140717, 0.0, 19.858441], [15.57955, 0.0, 24.650999], [16.181455, 1.5185, 15.24299], [4.832059, 1.5185, 20.035548], [8.270892, 1.5185, 24.828106], [3.933647, 0.0, 15.264399], [7.37248, 0.0, 20.056957], [10.811313, 0.0, 24.849515], [11.18511, 1.5185, 15.299606], [14.623943, 1.5185, 20.092164], [18.062776, 1.5185, 24.884722], [5.76625, 0.0, 17.432724], [9.205083, 0.0, 22.225282], [12.643916, 0.0, 27.01784], [12.966863, 1.5185, 17.539293], [16.405696, 1.5185, 22.331851], [19.844529, 1.5185, 27.124409], [15.422799, 0.0, 17.807254], [18.861632, 0.0, 22.599812], [7.512236, 0.0, 27.39237], [8.211567, 1.5185, 17.738362], [11.6504, 1.5185, 22.53092], [15.089233, 1.5185, 27.323478], [10.560447, 0.0, 17.754915], [13.99928, 0.0, 22.547473], [17.438113, 0.0, 27.340031], [17.837061, 1.5185, 17.720241], [6.487665, 1.5185, 22.512799], [9.926498, 1.5185, 27.305357], [15.495037, 0.0, 14.007147], [4.145641, 0.0, 18.799705], [7.584474, 0.0, 23.592263], [8.083071, 1.5185, 13.997603], [11.521904, 1.5185, 18.790161], [14.960737, 1.5185, 23.582719], [8.838005, 0.0, 18.776058], [12.276838, 0.0, 23.568616], [15.715671, 0.0, 28.361174], [16.070878, 1.5185, 18.807076], [19.509711, 1.5185, 23.599634], [2.220269, 1.5185, 0.006603], [10.349552, 0.0, 15.892535], [13.788385, 0.0, 20.685093], [17.227218, 0.0, 25.477651], [17.876456, 1.5185, 15.868367], [6.52706, 1.5185, 20.660925], [9.965893, 1.5185, 25.453483], [13.803562, 0.0, 16.938448], [17.242395, 0.0, 21.731006], [5.892999, 0.0, 26.523564], [6.614701, 1.5185, 16.845973], [10.053534, 1.5185, 21.638531], [13.492367, 1.5185, 26.431089]]}, "structure_after_relaxing_A": {"symbols": ["O", "O", "O", "O", "O", "O", "O", "O", "O", "O", "O", "O", "O", "O", "O", "O", "O", "O", "O", "O", "O", "O", "O", "O", "O", "O", "O", "O", "O", "O", "O", "O", "O", "O", "O", "O", "In", "In", "In", "Al", "Al", "Al", "Al", "Al", "Al", "Al", "Al", "Al", "Ga", "Ga", "Ga", "Ga", "Ga", "Ga", "Ga", "Ga", "Ga", "Ga", "Ga", "Ga", "O", "O", "O", "O", "O", "O", "O", "O", "O", "O", "O", "O", "O", "O", "O", "O", "O", "O", "O", "O", "O", "O", "O", "O", "O", "O", "O", "O", "O", "O", "O", "O", "O", "O", "O", "O", "In", "In", "In", "Ga", "Ga", "Ga", "Ga", "Ga", "Ga", "Ga", "Ga", "Ga", "Ga", "Ga", "Ga", "Ga", "Ga", "Ga", "Ga", "Ga", "Ga", "Ga", "Ga", "Ga"], "cell": [[14.788229, 0.0, 0.0], [0.0, 3.037, 0.0], [5.940046, 0.0, 28.385589]], "positions": [[3.163883, 0.0, 1.040223], [6.590705, 0.0, 5.705705], [10.069876, 0.0, 10.370771], [10.820857, 1.5185, 0.938073], [14.249862, 1.5185, 5.618644], [2.92949, 1.5185, 10.29222], [13.076713, 0.0, 0.946275], [1.745078, 0.0, 5.653491], [5.216774, 0.0, 10.321729], [5.783393, 1.5185, 1.16547], [9.276136, 1.5185, 5.844119], [12.745161, 1.5185, 10.530735], [8.35448, 0.0, 1.225104], [11.878262, 0.0, 5.879841], [15.340826, 0.0, 10.5509], [0.760946, 1.5185, 1.244912], [4.266688, 1.5185, 5.890544], [7.740697, 1.5185, 10.568516], [10.195659, 0.0, 3.34686], [13.671436, 0.0, 8.028723], [17.114442, 0.0, 12.703552], [2.510479, 1.5185, 3.477653], [5.979988, 1.5185, 8.14956], [9.50431, 1.5185, 12.804837], [5.012021, 0.0, 3.748735], [8.477451, 0.0, 8.412999], [11.97241, 0.0, 13.113173], [12.662626, 1.5185, 3.696005], [16.131578, 1.5185, 8.372417], [4.773664, 1.5185, 13.066571], [14.9462, 0.0, 3.680459], [3.631267, 0.0, 8.340272], [7.04733, 0.0, 13.017336], [7.363958, 1.5185, 3.62787], [10.841356, 1.5185, 8.285351], [14.327722, 1.5185, 12.985015], [11.010125, 0.0, 28.338812], [8.517119, 0.0, 4.656826], [11.994201, 0.0, 9.328875], [18.398333, 1.5185, 28.334622], [1.106725, 1.5185, 4.657568], [4.578072, 1.5185, 9.331609], [13.307905, 0.0, 4.659559], [1.99031, 0.0, 9.324486], [5.408982, 0.0, 14.021703], [5.67288, 1.5185, 4.671883], [9.142314, 1.5185, 9.332822], [12.626558, 1.5185, 14.03558], [14.701856, 0.0, 1.814571], [3.408376, 0.0, 6.466913], [6.876562, 0.0, 11.142589], [7.474603, 1.5185, 1.775768], [10.983793, 1.5185, 6.4284], [14.456155, 1.5185, 11.124313], [3.38002, 0.0, 2.899577], [6.841801, 0.0, 7.565028], [10.359167, 0.0, 12.225], [11.069802, 1.5185, 2.788239], [14.54043, 1.5185, 7.465439], [3.197256, 1.5185, 12.14419], [13.540216, 0.0, 15.079651], [17.019303, 0.0, 19.875806], [5.661216, 0.0, 24.673901], [6.320715, 1.5185, 15.013036], [9.795637, 1.5185, 19.794308], [13.23684, 1.5185, 24.582495], [8.69852, 0.0, 15.095784], [12.140717, 0.0, 19.858441], [15.57689, 0.0, 24.653834], [16.205883, 1.5185, 15.251921], [4.832059, 1.5185, 20.035548], [8.271279, 1.5185, 24.812167], [3.98885, 0.0, 15.25195], [7.37248, 0.0, 20.056957], [10.818754, 0.0, 24.846425], [11.225661, 1.5185, 15.275501], [14.623943, 1.5185, 20.092164], [18.058144, 1.5185, 24.874502], [5.772506, 0.0, 17.446051], [9.205083, 0.0, 22.225282], [12.67093, 0.0, 27.011732], [12.967076, 1.5185, 17.542939], [16.405696, 1.5185, 22.331851], [19.793742, 1.5185, 27.138157], [15.417927, 0.0, 17.803034], [18.861632, 0.0, 22.599812], [7.488352, 0.0, 27.363303], [8.210756, 1.5185, 17.744196], [11.6504, 1.5185, 22.53092], [15.124882, 1.5185, 27.304085], [10.565305, 0.0, 17.743986], [13.99928, 0.0, 22.547473], [17.489558, 0.0, 27.331354], [17.84487, 1.5185, 17.708174], [6.487665, 1.5185, 22.512799], [9.911656, 1.5185, 27.274267], [15.471795, 0.0, 14.040687], [4.145641, 0.0, 18.799705], [7.577157, 0.0, 23.588516], [8.053433, 1.5185, 14.035503], [11.521904, 1.5185, 18.790161], [14.960766, 1.5185, 23.578455], [8.839261, 0.0, 18.771258], [12.276838, 0.0, 23.568616], [15.765513, 0.0, 28.334514], [16.070211, 1.5185, 18.799264], [19.509711, 1.5185, 23.599634], [2.209829, 1.5185, -0.027951], [10.378444, 0.0, 15.873959], [13.788385, 0.0, 20.685093], [17.229258, 0.0, 25.471998], [17.916142, 1.5185, 15.851277], [6.52706, 1.5185, 20.660925], [9.963665, 1.5185, 25.425772], [13.795171, 0.0, 16.9352], [17.242395, 0.0, 21.731006], [5.848406, 0.0, 26.533428], [6.614451, 1.5185, 16.853832], [10.053534, 1.5185, 21.638531], [13.517546, 1.5185, 26.421225]]}}, "run_times": ["r²SCAN relaxation of a strained layer in the DFT code, 2 runs (20 atoms): 34 to 110 s each on 16 vCPUs (AMD EPYC, Intel Xeon).", "r²SCAN bands and permittivity of a strained layer in the DFT code, 2 runs (20 atoms): 86 to 107 s each on 16 vCPUs (Intel Xeon).", "r²SCAN, HSE06, dielectric-dependent hybrid and spin–orbit levels of a strained layer in the DFT code, 2 runs (20 atoms): 71 to 120 s each on 16 vCPUs (AMD EPYC, Intel Xeon).", "r²SCAN relaxation of the superlattice (120 atoms): 69 s on 16 vCPUs (AMD EPYC)."]}